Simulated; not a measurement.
{"formula": "Ca2Ge", "space_group": "Fm-3m", "property": "point defect", "of": {"defect": "C on Ge's site"}, "method": {"name": "r²SCAN supercell at one k-point, searched from several starting structures in PBEsol, corrected for its size, and set against HSE06's band edges", "program": "VASP 6.6.1, with our DFT code for the band edges and the permittivity, and pydefect 0.10.1 for the correction"}, "structure": {"cell": {"a": 7.172}, "sites": [["Ca", "8c", 0.25, 0.25, 0.25], ["Ge", "4a", 0, 0, 0]], "relaxed_in": "r²SCAN", "starting_structure": "a calculated one from the Materials Project"}, "values": {"host_band_gap_eV": 1.03, "stable_charges": [0], "transition_levels": [], "formation_energy_with_fermi_level_at_valence_band_top_eV": {"+4": 2.46, "+3": 2.15, "+2": 2.14, "+1": 2.12, "0": 2.04}, "formation_energy_with_fermi_level_in_mid_gap_eV": 2.04, "growth_for_these_energies": {"favours_the_defect": "most", "chemical_potentials_from_elements_at_0_K_eV": {"C": -0.47, "Ge": -2.17}, "in_equilibrium_with": ["elemental Ca", "solid Ca₂C₃ from our own calculations"]}}, "ground_state": {"method": "r²SCAN", "program": "our DFT code", "energy_above_hull_meV_per_atom": 0, "magnetic_order": "none"}, "notes_on_the_results": {"notes": ["Charges from +4 to −2 were calculated, in a supercell of 48 atoms whose images lie 12.4 Å apart. There, at one mean-value k-point, away from Γ, VASP relaxed 25 defect structures with PBEsol, and then, with r²SCAN, the best at each charge that the defect held. A relaxation stops, often at its first step in the second functional, once it is predicted to gain under 4 meV more in the first or 8 meV in the second, and that gain is counted. One that runs out of steps may have up to 50 meV left. The size correction (after Kumagai and Oba) uses a static permittivity of 15.9.", "Aligned by the mean electrostatic potential, HSE06's valence-band top lies 0.20 eV below r²SCAN's, and its conduction-band bottom 0.02 eV above r²SCAN's, whose gap is 0.81 eV with the supercell's settings. Unless it is said below, a deep level stays put while those edges move, so its depth changes by that edge's shift.", "The defect is neutral at every Fermi level, with no level in the gap. No positive state was found to be stable in the gap (though the crossing (+1/0) lies only 0.08 eV inside the valence band).", "At a charge of 0, it has 8 Ca at 2.90 to 2.98 Å, where Ge had 8 Ca at 3.11 Å.", "At a charge of +1, where it isn't stable, the last carriers may be the band's own, which only so small a cell holds near the defect. The size correction reaches 1.8 eV, so the energy at a charge of +4 is less sure. An electron that might trap itself beside it wasn't sought. Only the nearest neighbours are listed, so longer bonds may be left out.", "The remaining notes are on the crystal's structure and ground state.", "At its size, the gap in r²SCAN is typically 20 to 40% too narrow, by our tests, and can be under half the real one."], "on_the_method": {"known_error": "This sort of defect wasn't checked systematically, but donors' levels deeper than 0.1 eV were 0.4 eV from measured ones on average, and anion vacancies' 0.6 eV; formation energies were 0.5 eV off for Schottky and Frenkel pairs, nearly all in halides, and a like calculation of neutral oxygen vacancies was 0.8 eV off."}}, "run_times": {"this_property": ["Our DFT code, r²SCAN single point (3 atoms, 5×5×5 k-mesh): 4 s on 4 vCPUs (Intel Xeon).", "Our DFT code, HSE06 single point with band energies (3 atoms, 6×6×6 k-mesh, bands at 2 k-points): 12 s on 16 vCPUs (Intel Xeon).", "Our DFT code, r²SCAN single point with band energies (3 atoms, 6×6×6 k-mesh, bands at 4 k-points): 5 s on 4 vCPUs (Intel Xeon).", "Our DFT code, r²SCAN DFPT Γ-point phonons, permittivity and Born charges with their ground state (3 atoms, 6×6×6 k-mesh, further k-points of its own for the field's response): 25 s on 4 vCPUs (Intel Xeon).", "pydefect, finite-size charge corrections, 28 runs: 1 to 3 s each on 4 vCPUs, summing to 63 s.", "Its runs, timed or not, include those on the perfect crystal, and any on an element, but not those behind its hull of competing phases."]}}